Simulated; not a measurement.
{"formula": "SmOF", "space_group": "R-3m", "property": "point defect", "of": {"defect": "Cl on O's site"}, "method": {"name": "HSE06 supercell at one k-point, with the atoms held where r²SCAN left them after a search in PBEsol, and corrected for its size", "program": "VASP 6.6.1, with our DFT code for the band gap and the permittivities, and pydefect 0.10.1 for the correction"}, "notes": ["Charges from +1 to −1 were calculated, in a supercell of 66 atoms whose images lie 10.3 Å apart. There, at one mean-value k-point, away from Γ, VASP relaxed ten defect structures with PBEsol, and then, with r²SCAN, the best at each charge that the defect held. A relaxation stops, often at its first step in the second functional, once it is predicted to gain under 4 meV more in the first or 8 meV in the second, and that gain is counted. One that runs out of steps may have up to 50 meV left. The size correction (after Kumagai and Oba) uses a static permittivity of 11.7 to 12.7 by axis.", "Only the nearest neighbours are listed, so longer bonds may be left out.", "The remaining notes are on the crystal's structure and ground state.", "Sm is calculated as trivalent, with its 4f electrons held in the core, so their moment and levels are left out. Its PAW file is pslibrary's, regenerated with an added f projector that was set by agreement with VASP.", "Sm's empty 4f level may really lie below the conduction band, and narrow the gap.", "The gap in r²SCAN is usually too narrow, unless a real 4f level lies inside it."], "caution": "Some of these results are doubtful; see the notes after them.", "structure": {"cell": {"a": 3.898, "c": 19.401}, "sites": [["Sm", "6c", 0, 0, 0.2419], ["O", "6c", 0, 0, 0.1215], ["F", "6c", 0, 0, 0.3697]], "relaxed_in": "r²SCAN", "starting_structure": "a calculated one from the Materials Project"}, "values": {"host_band_gap_eV": 6.24, "stable_charges": [1, 0, -1], "transition_levels": [{"charges": "+1/0", "above_valence_band_eV": 5.28, "below_conduction_band_eV": 0.96}, {"charges": "0/-1", "above_valence_band_eV": 5.45, "below_conduction_band_eV": 0.79}]}, "ground_state": {"method": "r²SCAN", "program": "our DFT code", "energy_above_hull_meV_per_atom": 0, "magnetic_order_without_4f_moments": "none"}, "notes_on_the_results": {"notes": ["VASP then ran HSE06 on four of the defect's structures and on the perfect cell, with the atoms held. Those are the states that were stable in r²SCAN or might become so, and the hybrid hasn't tested any other charge. The valence-band top is the perfect cell's highest level, moved by r²SCAN's step from its k-point to the true top, and the gap of 6.2 eV is HSE06's by our DFT code. The 4f electrons of Sm are held in the core, so any band edge, level or trapping that they would bring is left out.", "As the Fermi level rises through the gap, the defect's charge goes from +1 to 0, then −1. (+1/0) lies 5.28 eV above the valence-band top and 0.96 eV below the conduction-band bottom. (0/−1) lies 5.45 eV above the valence-band top and 0.79 eV below the conduction-band bottom.", "Counting from the valence-band top, the study from r²SCAN's energies, in the same gap, has (+1/0) at 5.13 eV; (0/−1) unsettled at 5.58 eV. That study's energy at a charge of 0 isn't plain r²SCAN's, whose self-interaction tends to spread a carrier. The trapped electron's energy is taken from its orbital, as calculated in the same structure without that carrier. Not all of that study's levels are settled.", "At a charge of +1, it has 4 Sm at 2.60 to 2.72 Å, 3 F at 2.75 Å and 3 O at 2.94 Å, where O had 4 Sm at 2.33 Å, 3 F at 2.79 Å and 3 O at 2.85 Å. At a charge of 0, with one unpaired electron and 39% of the atoms' spin on two Sm, it has 4 Sm at 2.61 to 2.74 Å, 3 F at 2.73 to 2.77 Å and 3 O at 2.90 to 2.97 Å, where O had 4 Sm at 2.33 Å, 3 F at 2.79 Å and 3 O at 2.85 Å. At a charge of −1, it has 4 Sm at 2.61 to 2.76 Å, 3 F at 2.73 to 2.78 Å and 3 O at 2.88 to 2.99 Å, where O had 4 Sm at 2.33 Å, 3 F at 2.79 Å and 3 O at 2.85 Å, and lies 0.3 Å off the site.", "With self-interaction taken out, the study in r²SCAN traps an electron 1.11 eV from the conduction-band bottom, at a charge of 0. Methods can differ by half an eV or more on such a carrier, even on one structure.", "The charge 0 is stable by only 0.08 eV, which is within this method's error, so it may not be stable at all. In the study in r²SCAN, the last electron at a charge of −1 is bound hardly more deeply, if at all, than one that traps itself in the perfect crystal, which gains perhaps 0.60 eV with its self-interaction avoided. So it may belong or pass to the host, and that charge may not be stable. HSE06 often makes so wide a gap too narrow, by a few tenths of an eV or, in the widest, by over 2 eV, so levels may lie further from one edge or both than is given, and one just inside the true gap may be missed."], "on_the_method": {"known_error": "Twenty donors' levels were 0.13 eV from measured ones on average, but the eight deeper than 0.1 eV were 0.3 off and the worst 1.2."}}, "run_times": {"this_property": ["Our DFT code, r²SCAN single point (6 atoms, 108 k-points): 3 s on 4 vCPUs (Intel Xeon 6975P-C).", "Our DFT code, HSE06 single point with band energies (6 atoms, 64 k-points, bands at 2 k-points): 18 s on 16 vCPUs (Intel Xeon).", "Our DFT code, r²SCAN single point with band energies (6 atoms, 256 k-points, bands at 4 k-points): 9 s on 4 vCPUs (Intel Xeon Platinum 8259CL).", "Our DFT code, r²SCAN DFPT Γ-point phonons, permittivity and Born charges with their ground state (6 atoms, 108 k-points): 70 s on 4 vCPUs (AMD EPYC).", "pydefect, finite-size charge corrections, 16 runs: 2 to 4 s each on 4 vCPUs (AMD EPYC), summing to 45 s.", "Its runs, timed or not, include those on the perfect crystal, and the semilocal search for the defect's structures."]}}